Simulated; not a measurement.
{"formula": "Cu4TiS4", "space_group": "I-42m", "property": "pair of antisites", "of": {"defect": "Cu and Ti on each other's sites", "charge": 0}, "method": {"name": "r²SCAN supercell, relaxed in a fixed cell", "program": "dft", "known_error": "It wasn't checked against measurement; in our tests larger cells changed it by up to 0.52 eV, and may change it by more where the two atoms aren't neighbours or leave their sites."}, "notes": ["Two nearby atoms of unlike elements, from among Cu and Ti, were exchanged in a supercell of 72 atoms that repeats every 10.8 Å, and all atoms were relaxed in the fixed cell.", "Only the neutral defect was calculated, though in a crystal with a gap a charged one may cost less.", "An element's sites are numbered in the order in which the structure lists them.", "The remaining notes are on the crystal's structure and ground state.", "r²SCAN puts Cu's and Ag's filled d levels too high, so such a compound's gap is typically 0.6 to 1.1 eV too narrow, and can close."], "values": {"energy_to_exchange_two_nearby_atoms_eV": 2.06}, "structure": {"cell": {"a": 5.414, "c": 10.552}, "sites": [["Cu", "4c", 0, 0.5, 0], ["Cu", "4e", 0, 0, 0.2585], ["Ti", "2a", 0, 0, 0], ["S", "8i", 0.2442, 0.2442, 0.1253]], "relaxed_in": "r²SCAN", "starting_structure": "a calculated one from the Materials Project"}, "ground_state": {"method": "r²SCAN", "program": "dft", "energy_above_hull_meV_per_atom": 0, "magnetic_order": "none"}, "notes_on_the_results": {"notes": ["The cheapest pair is Cu2–Ti (2.73 Å), whose exchange takes 2.06 eV.", "The mean distance to the atoms that were nearest to each site goes from 2.32 to 2.31 Å with Ti on Cu2's site (4 S) and from 2.29 to 2.36 Å with Cu on Ti's site (4 S).", "The crystal's gap in r²SCAN is 1.60 eV, and the swap leaves 4.0 electrons in it, about 0.4 eV above the valence band, and 6.0 empty states in it, about 1.1 eV above the valence band. Further empty levels lie down to about 0.1 eV under the conduction band, and further filled levels lie up to about 0.2 eV above the valence band.", "A learned potential (PET-OMat) gave DFT its first guesses, and found no other low minimum by pushing the atoms around this pair, leaving aside any in which it goes back. Also relaxed: Cu1–Ti (2.71 Å), 0.07 eV higher."]}, "run_times": {"this_property": ["The learned potential PET-OMat, relaxations of a supercell with an antisite pair (72 atoms, 2 defect positions): 32 s on 16 vCPUs (Intel Xeon).", "r²SCAN relaxation in a fixed cell, 4 runs (72 atoms, 9 k-points): from 23 s (4 steps) to 80 s (spin-polarised, 5 steps) on 16 vCPUs, summing to 3.7 min.", "r²SCAN single point, 4 runs: from 6 s (9 atoms, 72 k-points) to 5.7 min (72 atoms, 9 k-points, spin-polarised) on 4 vCPUs, summing to 7.7 min.", "r²SCAN single point, 3 runs (72 atoms): from 39 s (16 k-points) to 82 s (9 k-points, spin-polarised) on 16 vCPUs, summing to 3.1 min.", "Together these used 2.5 vCPU-hours.", "Its runs, timed or not, include those on the perfect crystal."]}}